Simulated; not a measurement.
{"formula": "KNa2IrO4", "space_group": "I-4", "property": "band gap", "method": {"name": "HSE06, without phonons or spin–orbit coupling", "program": "The DFT code (and the DFT code for the ground state's spin–orbit coupling)", "known_error": "In our one test on a magnet of a 4d or 5d metal HSE06's gap was about 2 eV wider than the measured one, and in 44 magnetic insulators of 3d metals it missed by 0.7 eV on average."}, "notes": ["The least direct gap is taken within one spin.", "Spin–orbit coupling, which is left out, may change this gap.", "An atomic sphere holds only a third to three quarters of a 4d or 5d ion's spin.", "Coordinates of k are in the reciprocal axes of the conventional cell.", "The remaining notes are on the crystal's structure and ground state.", "The magnetic orders were compared without spin–orbit coupling, which is strong on Ir, and can change which is lowest.", "r²SCAN can choose the wrong magnetic order, or give one to a crystal that really has none."], "caution": "Some of these results are doubtful; see the notes after them.", "structure": {"cell": {"a": 5.86, "c": 6.936}, "sites": [["K", "2a", 0, 0, 0], ["Na", "2b", 0, 0, 0.5], ["Na", "2c", 0, 0.5, 0.25], ["Ir", "2d", 0, 0.5, 0.75], ["O", "8g", 0.2057, 0.2613, 0.7355]], "relaxed_in": "r²SCAN", "starting_structure": "a calculated one from the Alexandria database"}, "values": {"band_gap_eV": 1.45, "gap_type": "indirect, but nearly direct", "valence_top_at": "zone-boundary point k = (0.5, 0.5, 0)", "conduction_bottom_at": "zone-boundary point k = (0, 0, 1)", "least_direct_gap_eV": 1.47, "least_direct_gap_at": "zone-boundary point k = (0, 0, 1)", "band_gap_with_spin_orbit_eV": null, "sizes_of_the_largest_moments_within_atomic_spheres_μB": {"Ir": 0.69, "O": 0.22}}, "ground_state": {"method": "r²SCAN", "program": "The DFT code, and the DFT code for spin–orbit coupling, in r²SCAN's locally collinear form", "energy_above_hull_meV_per_atom": 101, "band_gap_eV": 0.24, "band_gap_with_spin_orbit_eV": 0.22, "magnetic_order": "ferromagnetic"}, "notes_on_the_results": {"notes": ["Both edges belong to the majority spin.", "HSE06 can hold up moments and open a false gap in a compound of a 4d or 5d metal that is really a metal, as many ruthenates and molybdates are.", "HSE06 with spin–orbit coupling isn't set up here for magnets. The change that the coupling makes in r²SCAN would leave a gap of 1.41 eV, but what it does to this partly filled shell there needn't hold in HSE06.", "The remaining notes are on the crystal's structure and ground state.", "The two runs' gaps are 0.22 eV with the coupling and 0.26 eV without it. The gap with the coupling is given as it stands, so its difference from the ground state's own gap includes the change of PAW data.", "With spin–orbit coupling, Ir's spin density can point many ways within each atom, and r²SCAN has no unique form for that. The run with it takes the locally collinear form, which follows the spin's direction at each point. The gap and Ir's spin can depend strongly on that choice, and on the code. The projected form, which is the DFT code's default and takes only the spin along one axis, tends to give narrower gaps, and the multicollinear form wider ones. None is known to be the most accurate."]}, "run_times": {"this_property": ["HSE06 single point (8 atoms, 4×4×4 k-mesh, spin-polarised): 24 s on 16 vCPUs (Intel Xeon).", "HSE06 single point with band energies (8 atoms, 4×4×4 k-mesh, bands at 3 k-points, spin-polarised): 31 s on 16 vCPUs (Intel Xeon).", "Together these used 15 vCPU-minutes."]}}